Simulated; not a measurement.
{"formula": "BiScS2", "space_group": "P1", "property": "infrared spectrum", "method": {"name": "r²SCAN+rVV10, from the harmonic vibrations at Γ and the Born charges, with the response to a field in r²SCAN", "program": "dft", "known_error": "In our tests of r²SCAN on 200 measured infrared and Raman lines of 41 crystals, half of the frequencies were within 1.6% and nine in ten within 7%, soft ones worst, but no intensity was compared with a measurement."}, "notes": ["By symmetry, the optical modes are 21A, seen in both Raman and infrared spectra.", "Only a few kinds of bond are examined in naming a mode's motion, so it may also stretch others.", "The lines are at their harmonic, transverse frequencies. Stability away from Γ wasn't calculated. Intensities are areas, averaged over directions and for a mole of the formula as it's written. A relative one has the largest as 100. Only the main shares of the kinetic energy are given.", "r²SCAN can greatly overstate the polar distortion of a salt of Pb or Bi, and the frequencies and the static permittivity may then be well off.", "The remaining notes are on the crystal's structure and ground state.", "Without spin–orbit coupling, the gap in r²SCAN+rVV10 of a compound of Pb, Bi or Po can be far wider than the real one, as it is in PbTe and Bi₂Te₃.", "With spin–orbit coupling a gap in r²SCAN+rVV10 is usually too narrow, so it needn't be nearer the real one than the gap without."], "caution": "Some of these results are doubtful; see the notes after them.", "values": {"infrared_active_lines": 21, "strongest_line_cm-1": 233, "its_intensity_km_per_mol": 685, "total_intensity_km_per_mol": 2775, "highest_polar_longitudinal_frequency_cm-1": 384, "lines": [{"frequency_cm-1": 36, "symmetry": "A", "relative_intensity": 1, "raman_active": true, "kinetic_energy": "Bi 45%, S 31%, Sc 24%"}, {"frequency_cm-1": 41, "symmetry": "A", "relative_intensity": 0, "raman_active": true, "kinetic_energy": "S 36%, Bi 34%, Sc 30%"}, {"frequency_cm-1": 68, "symmetry": "A", "relative_intensity": 0, "raman_active": true, "kinetic_energy": "Bi 81%"}, {"frequency_cm-1": 111, "symmetry": "A", "relative_intensity": 0, "raman_active": true, "kinetic_energy": "Bi 99%"}, {"frequency_cm-1": 121, "symmetry": "A", "relative_intensity": 13, "raman_active": true, "kinetic_energy": "Sc 47%, S 35%, Bi 18%"}, {"frequency_cm-1": 127, "symmetry": "A", "relative_intensity": 4, "raman_active": true, "kinetic_energy": "Sc 54%, S 42%"}, {"frequency_cm-1": 130, "symmetry": "A", "relative_intensity": 23, "raman_active": true, "kinetic_energy": "S 43%, Sc 38%, Bi 19%"}, {"frequency_cm-1": 136, "symmetry": "A", "relative_intensity": 3, "raman_active": true, "kinetic_energy": "Bi 96%"}, {"frequency_cm-1": 201, "symmetry": "A", "relative_intensity": 2, "raman_active": true, "kinetic_energy": "S 97%", "motion": "stretches Sc–S"}, {"frequency_cm-1": 204, "symmetry": "A", "relative_intensity": 2, "raman_active": true, "kinetic_energy": "S 98%"}, {"frequency_cm-1": 208, "symmetry": "A", "relative_intensity": 8, "raman_active": true, "kinetic_energy": "S 91%"}, {"frequency_cm-1": 220, "symmetry": "A", "relative_intensity": 5, "raman_active": true, "kinetic_energy": "S 78%, Sc 21%"}, {"frequency_cm-1": 233, "symmetry": "A", "relative_intensity": 100, "raman_active": true, "kinetic_energy": "Sc 52%, S 48%", "motion": "stretches Sc–S"}, {"frequency_cm-1": 239, "symmetry": "A", "relative_intensity": 59, "raman_active": true, "kinetic_energy": "S 54%, Sc 46%", "motion": "stretches Sc–S"}, {"frequency_cm-1": 246, "symmetry": "A", "relative_intensity": 45, "raman_active": true, "kinetic_energy": "S 52%, Sc 47%", "motion": "stretches Sc–S"}, {"frequency_cm-1": 260, "symmetry": "A", "relative_intensity": 5, "raman_active": true, "kinetic_energy": "S 76%, Sc 24%", "motion": "stretches Sc–S"}, {"frequency_cm-1": 276, "symmetry": "A", "relative_intensity": 30, "raman_active": true, "kinetic_energy": "S 69%, Sc 30%", "motion": "stretches Sc–S"}, {"frequency_cm-1": 291, "symmetry": "A", "relative_intensity": 17, "raman_active": true, "kinetic_energy": "S 71%, Sc 28%", "motion": "stretches Sc–S"}, {"frequency_cm-1": 310, "symmetry": "A", "relative_intensity": 41, "raman_active": true, "kinetic_energy": "S 68%, Sc 31%", "motion": "stretches Sc–S and Bi–S"}, {"frequency_cm-1": 327, "symmetry": "A", "relative_intensity": 3, "raman_active": true, "kinetic_energy": "S 72%, Sc 28%", "motion": "stretches Sc–S"}, {"frequency_cm-1": 338, "symmetry": "A", "relative_intensity": 43, "raman_active": true, "kinetic_energy": "S 67%, Sc 33%", "motion": "stretches Sc–S and Bi–S"}]}, "structure": {"cell": {"a": 3.888, "b": 6.368, "c": 8.165, "alpha": 93.1, "beta": 96.23, "gamma": 90.58}, "sites": [["Bi", "1a", 0, 0, 0], ["Bi", "1a", 0.4846, 0.6393, 0.0018], ["Sc", "1a", 0.1082, 0.4348, 0.4988], ["Sc", "1a", 0.6086, 0.9429, 0.505], ["S", "1a", 0.0673, 0.082, 0.3263], ["S", "1a", 0.1505, 0.7876, 0.6719], ["S", "1a", 0.5751, 0.594, 0.3259], ["S", "1a", 0.6464, 0.2917, 0.6642]], "relaxed_in": "r²SCAN+rVV10", "starting_structure": "a calculated one from the Alexandria database"}, "ground_state": {"method": "r²SCAN+rVV10", "program": "dft", "energy_above_hull_meV_per_atom": 54, "magnetic_order": "none"}, "notes_on_the_results": {"notes": ["The Born charges, as means over directions and each element's atoms, are 1.75 for Bi, 3.96 for Sc and −2.86 for S. A line's dipole needn't follow from the mean Born charges, since their principal values run from 0.25 to 4.15 for Bi, from 2.85 to 4.89 for Sc and from −4.35 to −1.86 for S.", "Spin–orbit coupling closes the gap in r²SCAN+rVV10, so these values, which leave it out, may be far off."]}, "run_times": {"this_property": ["r²SCAN+rVV10 finite-difference Γ-point phonons with their ground state (8 atoms, 108 k-points): 4.0 min on 16 vCPUs (Intel Xeon).", "r²SCAN DFPT permittivity and Born charges with their ground state (8 atoms, 108 k-points, 450-point k-mesh for the density and further k-points of its own for the field's response): 8.5 min on 16 vCPUs (Intel Xeon).", "Together these used 3.3 vCPU-hours."]}}